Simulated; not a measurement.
{"formula": "LiFePO4", "space_group": "Pnma", "property": "the electronic and static permittivities, Born charges and optical vibrations at Γ", "method": {"name": "the dielectric response, starting from the crystal as relaxed in r²SCAN0", "program": "our DFT code", "run_in": "r²SCAN, with HSE06's ε∞", "as_run": ["A magnet's response isn't set up here in r²SCAN0, so the crystal was relaxed again in r²SCAN. Its cell is then 1.0% larger, and its gap on the k-mesh is 1.35 eV."], "in_general": "Perturbation theory gives the electronic permittivity and, except in most magnets, the Born charges. Where it can't take the ground state's functional, another stands in. Harmonic vibrations give the ions' part. Against measurements, r²SCAN's electronic permittivity was typically 5% off (HSE06's 2%), at worst 31% high or 66% low, and the top frequency 3%. Across 120 crystals, r²SCAN's static permittivity was typically 4% off below 20, and 21% above. Our DFT code gives the electrons' response and force constants. A repeat uses VASP. Our own scripts take slopes where runs give only forces or Berry phases, impose symmetry and sum rules, find the modes, and apply Gonze and Lee's formulas.", "caveats": ["Our DFT code calculated the vibrations at Γ and the Born charges in r²SCAN, from the forces and the Berry phases with atoms moved, for the relaxed crystal, in its magnetic order. Perturbation theory here doesn't take that functional with spin, so the electronic permittivity is HSE06's, on the same structure. In our tests HSE06's electronic permittivity was 5% below the measured one in MnO, and 7 to 25% below PBEsol+U's in four oxides."]}, "notes": ["A magnet's response isn't set up here in r²SCAN0, so the crystal was relaxed again in r²SCAN. Its cell is then 1.0% larger, and its gap on the k-mesh is 1.35 eV.", "Our DFT code calculated the vibrations at Γ and the Born charges in r²SCAN, from the forces and the Berry phases with atoms moved, for the relaxed crystal, in its magnetic order. Perturbation theory here doesn't take that functional with spin, so the electronic permittivity is HSE06's, on the same structure. In our tests HSE06's electronic permittivity was 5% below the measured one in MnO, and 7 to 25% below PBEsol+U's in four oxides."], "values": {"electronic_permittivity": "2.93 (in HSE06, on the structure from r²SCAN)", "static_permittivity": 8.3, "refractive_index": "1.711 (in HSE06, on the structure from r²SCAN)", "birefringence": "0.012 (in HSE06, on the structure from r²SCAN)", "lowest_optical_vibration_at_Γ_in_cm⁻¹": "81 (in r²SCAN)", "highest_vibration_at_Γ_without_the_longitudinal_shift_in_cm⁻¹": "1124 (in r²SCAN)", "highest_vibration_at_Γ_with_the_longitudinal_shift_in_cm⁻¹": 1167}, "structure": {"cell": {"a": 10.254, "b": 5.971, "c": 4.653}, "sites": [["Li", "4a", 0, 0, 0], ["Fe", "4c", 0.2187, 0.25, 0.4726], ["P", "4c", 0.406, 0.25, 0.9173], ["O", "4c", 0.0437, 0.25, 0.7089], ["O", "4c", 0.4048, 0.25, 0.2424], ["O", "8d", 0.1652, 0.5463, 0.2855]], "relaxed_in": "r²SCAN0", "starting_structure": "a measured one from the Crystallography Open Database"}, "notes_on_the_results": {"notes": ["Electronic permittivity ε∞, with the ions held: 2.92 along a, 2.95 along b and 2.91 along c, with a mean of 2.93. Well below the gap and above the vibrations, the mean gives a refractive index of 1.711, and the birefringence is 0.012.", "Born charges in e, as means over directions: Li +1.12 (principal values +0.85, +1.16 and +1.33), Fe +2.39 (principal values +2.02, +2.46 and +2.68), P +3.53, O1 −1.72 (principal values −2.46, −1.40 and −1.30), O2 −1.65 (principal values −2.37, −1.37 and −1.21), O3 −1.83 (principal values −2.63, −1.68 and −1.18).", "Static permittivity, with the ions free and the cell held: 8.83 along a, 8.31 along b and 7.73 along c, with a mean of 8.29. Of the 5.36 that the ions add to the mean, 1.30 comes from the vibration at 229 cm⁻¹ (kinetic energy 48% Li, 27% O and 18% Fe) and 0.56 from that at 354 cm⁻¹ (52% Li and 39% O). The lowest vibration that adds 0.1 or more is at 191 cm⁻¹ (67% O, 18% Li and 12% Fe), and adds 0.41. The polar vibrations' mean frequency, weighted by what each adds and taken over inverse squares, is 270 cm⁻¹.", "Optical vibrations at Γ, without the longitudinal shift, run from 81 to 1124 cm⁻¹, and number 81. The lowest one's kinetic energy is 46% O, 24% P and 21% Fe, and the highest one's 56% O and 43% P. With the field that a long polar wave brings, the highest frequency in any direction is 1167 cm⁻¹.", "For comparison, the crystal was relaxed again and calculated wholly in PBEsol, with a U of 3.5 eV on Fe. Its volume there is 0.7% larger. That gives a mean electronic permittivity of 3.23 and a static one of 8.79, with the lowest vibration at 83 cm⁻¹."]}, "run_times": {"this_calculation": ["Our DFT code, r²SCAN single point (28 atoms, 36 k-points, spin-polarised): 76 s on 4 vCPUs (Intel Xeon).", "Our DFT code, r²SCAN single point (28 atoms, 140 k-points, spin-polarised): 36 s on 16 vCPUs (AMD EPYC).", "Our DFT code, r²SCAN relaxation (28 atoms, 36 k-points, spin-polarised, 8 steps): 75 s on 16 vCPUs (AMD EPYC).", "Our DFT code, r²SCAN single point with band energies, 2 runs (28 atoms, 140 k-points, spin-polarised): 64 s (bands at 74 k-points) and 81 s (bands at 24 k-points) on 16 vCPUs.", "Our DFT code, r²SCAN finite-difference Γ-point phonons with their ground state (28 atoms, 80 k-points, spin-polarised): 31 min on 16 vCPUs (AMD EPYC).", "Our DFT code, r²SCAN single point with Berry-phase polarisation, 26 runs (28 atoms, 224 k-points, spin-polarised): 1.8 to 7.4 min each on 16 vCPUs, summing to 2.0 h.", "Our DFT code, HSE06 single point (28 atoms, 36 k-points, spin-polarised): 4.0 min on 16 vCPUs (AMD EPYC).", "Our DFT code, HSE06 DFPT permittivity and Born charges with their ground state (28 atoms, 36 k-points, spin-polarised): 32 min on 32 vCPUs (Intel Xeon).", "Our DFT code, PBEsol+U single point, 2 runs (28 atoms, 36 k-points, spin-polarised): 50 to 52 s each on 4 vCPUs (Intel Xeon).", "Our DFT code, PBEsol+U single point (28 atoms, 140 k-points, spin-polarised): 40 s on 16 vCPUs (AMD EPYC).", "Our DFT code, PBEsol+U search for the lowest filling of the orbitals (28 atoms, 12 k-points, spin-polarised, light settings): 44 s on 4 vCPUs (Intel Xeon).", "Our DFT code, PBEsol+U relaxation (28 atoms, 36 k-points, spin-polarised, 8 steps): 63 s on 16 vCPUs (AMD EPYC).", "Our DFT code, PBEsol+U single point with band energies, 2 runs (28 atoms, 140 k-points, spin-polarised): 58 s (bands at 15 k-points) and 88 s (bands at 73 k-points) on 16 vCPUs (Intel Xeon).", "Our DFT code, PBEsol+U DFPT Γ-point phonons, permittivity and Born charges with their ground state (28 atoms, 36 k-points, spin-polarised): 39 min on 16 vCPUs (Intel Xeon).", "Together these used 71 vCPU-hours."]}}